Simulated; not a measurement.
{"formula": "Cs2Mg2Po3", "space_group": "C2/m", "property": "refractive index and optical absorption", "method": {"name": "r²SCAN with spin–orbit coupling, by independent particles, with the shift that would give HSE06's gap without the coupling, and without excitons, local fields or phonons", "program": "dft", "known_error": "In our tests it missed 15 measured gaps of compounds of Tl, Pb or Bi by 0.4 eV on average, mostly too low, and eight refractive indices were 4% too high."}, "notes": ["Each transition is smeared by 0.1 eV, which limits how well an onset is placed.", "The remaining notes are on the crystal's structure and ground state.", "Nearly all the compounds of Po from which the hull is built are copies of like elements' compounds, so a missing competing phase is likelier than usual.", "Without spin–orbit coupling, the gap in r²SCAN+rVV10 of a compound of Pb, Bi or Po can be far wider than the real one, as it is in PbTe and Bi₂Te₃.", "With spin–orbit coupling a gap in r²SCAN+rVV10 is usually too narrow, so it needn't be nearer the real one than the gap without."], "caution": "Some of these results are doubtful; see the notes after them.", "values": {"refractive_index_at_long_wavelengths": 2.39, "electronic_permittivity": 5.71, "refractive_index_at_589_nm": 2.65, "refractive_index_at_589_nm_by_polarisation": {"along b": 2.6, "at 22° from c": 2.62, "at 12° from a": 2.73}, "birefringence_at_long_wavelengths": 0.049, "birefringence_at_589_nm": 0.129, "abbe_number": null, "onset_of_direct_absorption_at_1_per_μm_eV": 1.44, "onset_above_band_gap_eV": 0.21, "onset_of_direct_absorption_at_10_per_μm_eV": 2.73, "direct_absorption_at_589_nm_per_μm": 3.6, "efficiency_of_an_ideal_solar_cell_0.5_μm_thick_by_direct_absorption_percent": 25.5}, "structure": {"cell": {"a": 15.635, "b": 4.768, "c": 9.59, "beta": 123.39}, "sites": [["Cs", "4i", 0.4345, 0, 0.6515], ["Mg", "4i", 0.1965, 0, 0.0666], ["Po", "2a", 0, 0, 0], ["Po", "4i", 0.1851, 0, 0.7503]], "relaxed_in": "r²SCAN+rVV10", "starting_structure": "a guess, made by putting other elements into another crystal's structure, with its cell estimated from like compounds, by learned potentials and a fit to DFT's volumes"}, "ground_state": {"method": "r²SCAN+rVV10", "program": "dft", "energy_above_hull_meV_per_atom": 45, "magnetic_order": "none"}, "notes_on_the_results": {"notes": ["Every transition is moved up by 0.18 eV, which without the coupling would make the least direct gap 1.65 eV, as in HSE06. The coupling narrows r²SCAN's least direct gap by 0.38 eV, to 1.09 eV, which the shift makes 1.27 eV. It narrows r²SCAN's band gap by 0.35 eV, and the same change turns the 1.58 eV in HSE06 into 1.23 eV.", "Some polarisation reaches 1 per μm at 1.39 eV, and at 1.69 eV all of them do, a spread of 0.30 eV. The first polarisation lies along b and the last nearly perpendicular to the ab plane, 90° apart. In between, the strongest absorption falls back to 1.6 per μm, at 1.64 eV.", "Up to 8 eV, the mean ε₂, smoothed by 0.1 eV, has a peak of 7.7 at 5.0 eV.", "Light of 589 nm lies above the direct gap, so the index there is the real part of a complex one, which we haven't tested and which can change fast with the wavelength. The mean index rises by 0.1335 from 656 to 486 nm, for an Abbe number of 12.4, which doesn't count, since the crystal absorbs at or near those wavelengths.", "Sunlight (AM1.5G) offers 38.7 mA/cm² above the band gap of 1.23 eV, of which a film 500 nm thick on a mirror, with no reflection at its front, absorbs 30.0. With only the radiative loss of a perfect absorber with that gap, a film's efficiency would be 25.5%.", "Without the coupling, by the same functional and shift, absorption would reach 1 per μm at 2.26 eV, which is 0.68 eV above its band gap of 1.58 eV; the spread between polarisations would be 0.62 eV; at 589 nm the absorption would be 0.62 per μm and the index 2.57; a film's efficiency would be 16.7%."]}, "run_times": {"this_property": ["r²SCAN single point, 2 runs (7 atoms): 18 s (36 k-points) and 42 s (135 k-points) on 4 vCPUs (Intel Xeon).", "r²SCAN single point with band energies, 3 runs (7 atoms, 36 k-points): from 18 s (bands at 11 k-points) to 62 s (bands at 86 k-points) on 4 vCPUs (Intel Xeon), summing to 1.9 min.", "HSE06 single point with band energies (7 atoms, 54 k-points, bands at 3 k-points): 25 s on 16 vCPUs (Intel Xeon).", "r²SCAN+SOC single point with band energies (7 atoms, 36 k-points, with a search for the band edges over many further k-points): 3.8 min on 16 vCPUs (Intel Xeon).", "r²SCAN+SOC single point with independent-particle optics (7 atoms, 54 k-points, 1,458-point k-mesh for the optics, 100 empty bands): 22 min on 32 vCPUs (Intel Xeon).", "r²SCAN single point with independent-particle optics (7 atoms, 54 k-points, 1,458-point k-mesh for the optics, 50 empty bands): 3.0 min on 16 vCPUs (Intel Xeon).", "r²SCAN single point with independent-particle optics (7 atoms, 60 k-points, 50 empty bands, k·p interpolation between the k-points): 7.4 min on 4 vCPUs (Intel Xeon).", "Together these used 14 vCPU-hours."]}}